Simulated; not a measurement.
{"formula": "AgAlTeS", "space_group": "Cc", "property": "Raman spectrum", "method": {"name": "harmonic modes at Γ, from force constants by displacements in r²SCAN+rVV10, and Born charges and Raman tensors by perturbation theory in r²SCAN, with Placzek's formula for a powder's areas at 532 nm and 300 K, off resonance", "program": "The DFT code, with our own scripts for the modes, their symmetries and their areas", "known_error": "In our tests on 40 insulators, half of 110 measured Raman lines were met within 1.4%, and nine in ten within 7%; the line of largest area was the one that is measured strongest in 8 of 10 crystals (whose spectra we took from memory), and no efficiency was set against a measured one."}, "notes": ["Strongest means of largest area. Widths aren't calculated, and a narrow line may stand taller.", "Only a few kinds of bond are examined in naming a mode's motion, so it may also stretch others.", "Stability away from Γ wasn't calculated.", "The values leave out spin–orbit coupling.", "The remaining notes are on the crystal's structure and ground state.", "r²SCAN+rVV10 puts Cu's and Ag's filled d levels too high, so such a compound's gap is typically 0.6 to 1.1 eV too narrow, and can close."], "caution": "Some of these results are doubtful; see the notes after them.", "values": {"lines_allowed_by_symmetry": 21, "strongest_line_cm-1": 218, "strongest_line_percent_of_area": 40, "strongest_line_efficiency_1e-9_per_cm_per_sr": 1100, "total_efficiency_1e-9_per_cm_per_sr": 2700, "lines": [{"frequency_cm-1": 34, "symmetry": "A″", "area_percent_of_strongest": null, "kinetic_energy_and_motion": "Ag 66%, Te 26%"}, {"frequency_cm-1": 35, "symmetry": "A′", "area_percent_of_strongest": null, "kinetic_energy_and_motion": "Ag 70%, Te 20%"}, {"frequency_cm-1": 57, "symmetry": "A″", "area_percent_of_strongest": 2, "kinetic_energy_and_motion": "Ag 86%"}, {"frequency_cm-1": 65, "symmetry": "A′", "area_percent_of_strongest": 14, "kinetic_energy_and_motion": "Ag 52%, Te 32%"}, {"frequency_cm-1": 90, "symmetry": "A″", "area_percent_of_strongest": 3, "kinetic_energy_and_motion": "Ag 44%, Te 42%"}, {"frequency_cm-1": 97, "symmetry": "A′", "area_percent_of_strongest": 6, "kinetic_energy_and_motion": "Ag 49%, Al 20%, S 19%"}, {"frequency_cm-1": 124, "symmetry": "A″", "area_percent_of_strongest": 3, "kinetic_energy_and_motion": "Te 71%, Ag 23%"}, {"frequency_cm-1": 129, "symmetry": "A′", "area_percent_of_strongest": 13, "kinetic_energy_and_motion": "Te 69%, Ag 27%"}, {"frequency_cm-1": 135, "symmetry": "A″", "area_percent_of_strongest": 11, "kinetic_energy_and_motion": "Te 69%, Ag 30%"}, {"frequency_cm-1": 138, "symmetry": "A′", "area_percent_of_strongest": 12, "kinetic_energy_and_motion": "Te 48%, Al 19%, S 16%"}, {"frequency_cm-1": 209, "symmetry": "A″", "area_percent_of_strongest": 8, "kinetic_energy_and_motion": "S 58%, Al 19%"}, {"frequency_cm-1": 218, "symmetry": "A′", "area_percent_of_strongest": 100, "kinetic_energy_and_motion": "S 73%"}, {"frequency_cm-1": 221, "symmetry": "A″", "area_percent_of_strongest": 10, "kinetic_energy_and_motion": "S 89%"}, {"frequency_cm-1": 227, "symmetry": "A′", "area_percent_of_strongest": 54, "kinetic_energy_and_motion": "S 78%"}, {"frequency_cm-1": 249, "symmetry": "A″", "area_percent_of_strongest": 8, "kinetic_energy_and_motion": "Al 41%, S 40%, Te 18%"}, {"frequency_cm-1": 299, "symmetry": "A′", "area_percent_of_strongest": "<1", "kinetic_energy_and_motion": "Al 82%, Te 17%"}, {"frequency_cm-1": 324, "symmetry": "A″", "area_percent_of_strongest": "<1", "kinetic_energy_and_motion": "Al 92%"}, {"frequency_cm-1": 376, "symmetry": "A′", "area_percent_of_strongest": 3, "kinetic_energy_and_motion": "Al 71%, S 28%; stretches Al–S"}, {"frequency_cm-1": 395, "symmetry": "A″", "area_percent_of_strongest": "<1", "kinetic_energy_and_motion": "S 59%, Al 40%; stretches Al–S"}, {"frequency_cm-1": 412, "symmetry": "A″", "area_percent_of_strongest": "<1", "kinetic_energy_and_motion": "Al 71%, S 29%; stretches Al–S"}, {"frequency_cm-1": 429, "symmetry": "A′", "area_percent_of_strongest": "<1", "kinetic_energy_and_motion": "S 51%, Al 49%; stretches Al–S"}], "optical_modes_by_where_symmetry_allows_them": {"Raman and infrared": "10A′ + 11A″"}, "mean_electronic_permittivity": 6.55}, "structure": {"cell": {"a": 8.503, "b": 8.535, "c": 6.848, "beta": 125.71}, "sites": [["Ag", "4a", 0, 0.1505, 0], ["Al", "4a", 0.0387, 0.3913, 0.498], ["Te", "4a", 0.1625, 0.1333, 0.746], ["S", "4a", 0.1348, 0.3997, 0.2505]], "relaxed_in": "r²SCAN+rVV10", "starting_structure": "a calculated one from the Open Quantum Materials Database"}, "ground_state": {"method": "r²SCAN+rVV10", "program": "dft", "energy_above_hull_meV_per_atom": 61, "magnetic_order": "none"}, "notes_on_the_results": {"notes": ["Its lines under 50 cm⁻¹ aren't counted among the strongest, in the shares or in the efficiencies. They lie close to the laser's own line, and their areas go nearly as the inverse square of an unsure frequency. As calculated, and in percent of the strongest line above 50 cm⁻¹, those areas are 7 at 34 and 9 at 35 cm⁻¹.", "In the vibration at 218 cm⁻¹, with the largest move of an atom taken as 0.1 Å, the first-order changes of length include −0.04 to +0.11 Å for Ag–S (2.55 to 2.56 Å long) and −0.04 to −0.03 Å for Al–Te (2.60 to 2.61 Å long).", "With a least direct gap of only 1.94 eV in r²SCAN+rVV10, the Raman strengths are rough, and in our test a gap of 1.2 eV gave ZnO the wrong strongest line. They grow fast as a gap narrows, so any error in the gap shows in them, and a laser of 2.33 eV that is near the real gap, or above it, gives other strengths, by resonance.", "Polar modes are given at their transverse frequencies, with only the Raman area that is scattered within about 15 cm⁻¹ of those. Their longitudinal and oblique waves scatter at other frequencies, up to 466 cm⁻¹, and are left out of the lines, the total and the shares."]}, "run_times": {"this_property": ["r²SCAN+rVV10 finite-difference Γ-point phonons with their ground state (8 atoms, 75 k-points): 74 s on 16 vCPUs (AMD EPYC).", "r²SCAN DFPT permittivity and Born charges with their ground state (8 atoms, 75 k-points, 320-point k-mesh for the density and further k-points of its own for the field's response): 60 s on 16 vCPUs (AMD EPYC).", "r²SCAN DFPT Raman tensors and χ⁽²⁾ with their ground state (8 atoms, 4×4×4 k-mesh, 294-point k-mesh for the density and further k-points of its own for the field's response): 5.8 min on 16 vCPUs (AMD EPYC).", "Together these used 2.1 vCPU-hours."]}}